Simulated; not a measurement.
{"material": "amorphous SiO₂/largely crystalline HfO₂ with an oxide layer of 75% Pr and 25% Sc", "family": "dipole layers between amorphous silica and largely crystalline hafnia", "design": {"dopant": "Pr", "codopant": "Sc", "share": 25}, "added_cations_1e14_per_cm2": {"Pr": 5.44, "Sc": 1.81}, "method": "Learned potentials made this structure. NEP89 quenched the two films, and PET-MAD relaxed them, and then, with every mass set to 25 u, melted the middle of the stack at 5000 K, held it at 3200 K for 4.5 ps, cooled it to 1400 K in 9 ps and then to 100 K, and relaxed it. r²SCAN in our DFT code at 500 eV (PAW, Γ point, dipole correction) then relaxed it for up to 12 steps, towards 0.12 eV/Å. Atoms tagged 0 stayed where the potentials put them, and those tagged 2 moved as one body. The undoped stacks' and crystalline oxides' values were calculated beforehand in our DFT code, with the same PAW files. A threshold shift is the vacuum step of a blank, which is the same stack with a layer of HfO₂, less this stack's. The learned potential is poor for open 4f shells, so it melted La in place of Pr, and only the DFT relaxation tells the two apart. There Pr is trivalent, with its 4f electrons held in the core, so their levels are left out of the gap.", "check_against_measurements": "This method missed its check: for six elements, differences between mean shifts were 0.32 V off, where 0.25 was allowed and predicting no change gives 0.44. That supports a large change's direction, and not its size. The other quantities are unchecked. No measured shift was compared for Pr. Measured with Sc alone, in other stacks: −0.05 V for a whole film of its oxide, with fixed charge taken out (Adachi et al., ECS Transactions 11(4), 157, 2007).", "limits": "There is no silicon channel, gate metal or fixed charge, and the layer was put at the interface by hand. The potentials have no explicit long-range electrostatics. PET-MAD's energies favour large dipoles more than r²SCAN's do, so it probably exaggerates differences between layers. The slab's free faces can set its gap. The melt's height is fixed by an assumed volume for each oxide, which the added thickness mostly repeats.", "note": "This is one small glass. Its step scatters from glass to glass by 0.6 to 1.2 V, depending on the layer, so only the mean of many is a prediction. A state's shares are as our DFT code divides it among the atoms, and another division would give other shares.", "caution": "Some of these results are doubtful; see the notes after them.", "zero_of_the_shifts": "The blank only adds HfO₂ to HfO₂, which should shift nothing, yet its vacuum step lies 0.26 ± 0.05 V from that of the stack with no layer, for an unknown cause. So the zero of these shifts is unsure by about that much, and those from the blank were mostly more negative than the measured ones.", "threshold_shift_of_all_cells_V": {"mean": -0.651, "standard_error": 0.072, "cells": 128, "mean_from_the_stack_with_no_layer": -0.387}, "r2SCAN": {"vacuum_step_hafnia_less_silica_eV": -1.82, "slab_gap_eV": 3.855, "highest_filled_state_shares": {"O": 0.94, "Si": 0.0, "Hf": 0.02, "Pr": 0.02, "Sc": 0.02}, "lowest_empty_state_shares": {"O": 0.34, "Si": 0.01, "Hf": 0.08, "Pr": 0.11, "Sc": 0.46}, "threshold_shift_V": -0.005, "largest_force_left_eV_per_angstrom": 0.101, "dopants": {"Pr": {"effective_coordination_number": 5.47, "oxygen_bond_angstrom": 2.419, "share_of_its_oxygens_on_Si": 0.42, "share_of_its_oxygens_on_Hf": 0.54}, "Sc": {"effective_coordination_number": 4.52, "oxygen_bond_angstrom": 2.092, "share_of_its_oxygens_on_Si": 0.36, "share_of_its_oxygens_on_Hf": 0.55}}, "Si_O_Si_bridges": 43, "oxygens_on_one_Si": 10, "O_O_bonds": 0}, "structure_from_the_learned_potentials": {"cell_angstrom": [10.5, 10.5, 29.0], "elements": "O Si O O O O O O Si Si O O O Si O O O Si O O Si O O O Si Si O Si Si Si Si O O O O O O Si Si O Si O Si O O O O O Si Si O O O Si O O O Si O O Si O Si O O Si Si O O O O O Hf O O O Hf O O O O O O O O O Hf O Hf O O O O O O O Hf O O O O O Hf O Hf O O O Hf O Hf Hf Hf O O O Hf O Hf Hf O O O Hf Hf O Hf O Hf O O Hf O O O Hf O Hf Hf Hf O Hf O O O O O O O O Pr O Pr O Pr O O Pr O Sc Sc O Pr Pr", "tags": "11000011000111110101000110110001100010001001010111000100100101010110100021211122221122221212212211122111121222221212111121122122212211111212211111111111111111111111", "positions_angstrom": [[2.64, 9.736, 14.456], [0.737, 1.208, 9.134], [7.84, 9.416, 5.546], [8.157, 5.403, 7.335], [1.144, 0.239, 5.793], [3.814, 4.537, 5.533], [7.004, 1.173, 14.531], [7.07, 1.012, 9.555], [5.002, 1.686, 6.068], [2.759, 5.348, 6.496], [5.724, 2.92, 5.322], [4.825, 10.484, 9.812], [5.406, 8.104, 10.92], [5.09, 9.643, 11.187], [7.544, 6.932, 10.199], [6.225, 5.887, 12.304], [7.448, 3.324, 8.844], [9.149, 6.718, 10.319], [1.737, 1.59, 7.915], [3.732, 9.632, 12.07], [8.158, 5.497, 5.708], [0.932, 2.723, 5.595], [3.029, 6.828, 5.914], [9.369, 5.261, 9.536], [0.953, 0.012, 11.725], [9.995, 9.21, 8.598], [1.462, 0.196, 10.186], [9.992, 2.378, 11.485], [6.322, 9.556, 6.112], [4.019, 7.942, 6.53], [8.679, 4.283, 8.385], [5.215, 5.691, 9.915], [9.834, 8.164, 9.867], [1.177, 5.092, 6.395], [6.14, 9.698, 7.73], [0.122, 8.522, 5.55], [5.471, 9.658, 14.862], [4.744, 5.787, 8.392], [5.435, 4.437, 5.777], [9.903, 0.354, 8.648], [6.12, 6.658, 10.894], [5.652, 0.36, 5.452], [0.051, 3.935, 6.172], [9.566, 6.422, 11.854], [9.838, 3.474, 7.567], [5.886, 2.931, 11.116], [8.956, 8.503, 7.586], [0.266, 2.483, 10.042], [3.21, 0.119, 13.229], [7.123, 2.502, 10.219], [4.578, 7.365, 7.966], [5.369, 8.294, 5.698], [9.338, 4.465, 5.219], [5.91, 0.279, 13.762], [8.583, 6.984, 5.308], [2.973, 9.179, 6.439], [8.412, 2.734, 11.229], [1.333, 9.26, 6.396], [5.412, 1.902, 7.613], [10.416, 3.33, 12.691], [9.041, 8.372, 5.964], [6.455, 4.121, 14.576], [1.845, 1.586, 6.295], [10.033, 0.8, 11.922], [5.596, 4.886, 7.339], [1.349, 10.04, 15.423], [5.825, 0.552, 8.626], [3.397, 1.702, 5.885], [0.916, 9.022, 12.222], [3.217, 5.222, 8.078], [0.969, 8.95, 7.953], [6.674, 5.241, 5.078], [6.511, 7.777, 23.496], [9.507, 0.382, 17.992], [10.467, 6.038, 23.869], [1.052, 1.145, 15.407], [7.952, 9.503, 18.497], [9.806, 2.55, 20.158], [2.409, 9.535, 23.916], [5.214, 9.526, 23.865], [2.727, 4.279, 22.092], [0.008, 4.29, 21.906], [4.018, 9.597, 20.249], [6.522, 9.416, 19.979], [2.409, 6.029, 23.91], [7.983, 0.78, 22.105], [6.509, 0.778, 23.492], [7.655, 9.531, 23.922], [0.231, 4.393, 19.73], [0.014, 0.782, 21.909], [9.293, 6.013, 20.317], [10.459, 2.542, 23.86], [2.733, 0.78, 22.101], [1.231, 9.34, 19.746], [5.264, 7.772, 21.907], [7.986, 7.784, 22.111], [2.745, 9.645, 18.491], [9.611, 4.762, 18.092], [4.454, 1.149, 13.585], [5.257, 4.276, 21.899], [2.403, 2.534, 23.911], [3.83, 7.939, 18.24], [5.374, 0.629, 19.77], [9.249, 9.604, 20.251], [3.081, 2.587, 17.822], [0.016, 7.796, 21.916], [9.745, 3.499, 15.24], [7.98, 4.286, 22.099], [3.847, 6.029, 22.382], [7.65, 2.531, 23.911], [9.098, 6.034, 22.395], [1.26, 4.283, 23.489], [5.87, 4.336, 16.518], [5.262, 0.773, 21.904], [1.803, 1.099, 18.653], [5.212, 6.022, 23.861], [5.251, 7.743, 19.73], [1.896, 3.729, 19.029], [10.497, 7.748, 19.819], [7.9, 5.997, 18.684], [5.208, 2.53, 23.858], [9.158, 7.743, 18.309], [0.872, 6.131, 15.752], [1.265, 7.784, 23.499], [1.26, 0.783, 23.494], [4.029, 6.041, 20.247], [3.849, 9.53, 22.388], [7.655, 6.027, 23.92], [9.093, 2.535, 22.386], [7.63, 5.667, 16.64], [10.465, 9.542, 23.88], [3.844, 2.53, 22.381], [4.478, 2.493, 20.087], [8.899, 6.36, 14.528], [6.622, 7.68, 18.11], [9.646, 5.238, 16.106], [6.778, 0.87, 18.354], [6.505, 4.279, 23.487], [0.065, 0.722, 19.654], [9.102, 9.535, 22.4], [2.734, 7.782, 22.104], [5.244, 4.456, 19.809], [2.198, 3.462, 16.344], [1.197, 6.323, 19.24], [2.689, 4.039, 13.57], [6.223, 10.251, 12.243], [10.424, 9.406, 14.947], [1.782, 9.318, 16.796], [1.982, 0.988, 12.632], [4.237, 4.339, 18.041], [2.663, 5.96, 17.341], [6.754, 4.202, 18.472], [8.248, 4.644, 13.059], [5.002, 2.462, 16.473], [4.746, 3.819, 12.975], [4.233, 0.494, 17.978], [6.519, 6.111, 20.13], [9.144, 0.894, 15.693], [7.539, 9.709, 16.501], [5.81, 0.645, 16.55], [1.302, 3.096, 14.515], [4.885, 6.012, 16.074], [6.578, 7.601, 15.667], [0.354, 7.394, 13.631]]}, "structure_after_r2SCAN": {"cell_angstrom": [10.5, 10.5, 29.0], "elements": "O Si O O O O O O Si Si O O O Si O O O Si O O Si O O O Si Si O Si Si Si Si O O O O O O Si Si O Si O Si O O O O O Si Si O O O Si O O O Si O O Si O Si O O Si Si O O O O O Hf O O O Hf O O O O O O O O O Hf O Hf O O O O O O O Hf O O O O O Hf O Hf O O O Hf O Hf Hf Hf O O O Hf O Hf Hf O O O Hf Hf O Hf O Hf O O Hf O O O Hf O Hf Hf Hf O Hf O O O O O O O O Pr O Pr O Pr O O Pr O Sc Sc O Pr Pr", "tags": "11000011000111110101000110110001100010001001010111000100100101010110100021211122221122221212212211122111121222221212111121122122212211111212211111111111111111111111", "positions_angstrom": [[2.678, 9.893, 14.438], [0.715, 1.242, 9.116], [7.84, 9.416, 5.546], [8.157, 5.403, 7.335], [1.144, 0.239, 5.793], [3.814, 4.537, 5.533], [7.035, 1.318, 14.384], [7.083, 1.002, 9.538], [5.002, 1.686, 6.068], [2.759, 5.348, 6.496], [5.724, 2.92, 5.322], [4.814, 10.481, 9.772], [5.394, 8.111, 10.978], [5.091, 9.671, 11.155], [7.548, 6.989, 10.175], [6.282, 5.864, 12.252], [7.448, 3.324, 8.844], [9.148, 6.736, 10.3], [1.737, 1.59, 7.915], [3.745, 9.727, 12.048], [8.158, 5.497, 5.708], [0.932, 2.723, 5.595], [3.029, 6.828, 5.914], [9.351, 5.267, 9.542], [0.981, 0.103, 11.7], [9.995, 9.21, 8.598], [1.492, 0.292, 10.171], [9.939, 2.415, 11.434], [6.322, 9.556, 6.112], [4.019, 7.942, 6.53], [8.679, 4.283, 8.385], [5.228, 5.71, 9.908], [9.85, 8.168, 9.861], [1.177, 5.092, 6.395], [6.14, 9.698, 7.73], [0.122, 8.522, 5.55], [5.518, 9.782, 14.756], [4.744, 5.787, 8.392], [5.435, 4.437, 5.777], [9.903, 0.354, 8.648], [6.134, 6.681, 10.872], [5.652, 0.36, 5.452], [0.051, 3.935, 6.172], [9.568, 6.452, 11.835], [9.838, 3.474, 7.567], [5.794, 2.891, 11.016], [8.956, 8.503, 7.586], [0.184, 2.522, 9.984], [3.234, 0.241, 13.18], [7.086, 2.495, 10.2], [4.578, 7.365, 7.966], [5.369, 8.294, 5.698], [9.338, 4.465, 5.219], [5.945, 0.39, 13.652], [8.583, 6.984, 5.308], [2.973, 9.179, 6.439], [8.343, 2.758, 11.249], [1.333, 9.26, 6.396], [5.412, 1.902, 7.613], [10.398, 3.387, 12.609], [9.041, 8.372, 5.964], [6.499, 4.21, 14.506], [1.845, 1.586, 6.295], [10.033, 0.847, 11.89], [5.596, 4.886, 7.339], [1.349, 10.19, 15.352], [5.829, 0.557, 8.612], [3.397, 1.702, 5.885], [0.995, 9.115, 12.169], [3.217, 5.222, 8.078], [0.969, 8.95, 7.953], [6.674, 5.241, 5.078], [6.582, 8.022, 23.35], [9.532, 0.622, 17.854], [10.538, 6.283, 23.723], [1.053, 1.291, 15.345], [7.998, 9.72, 18.355], [9.863, 2.789, 20.021], [2.48, 9.78, 23.771], [5.285, 9.771, 23.72], [2.799, 4.524, 21.947], [0.079, 4.535, 21.76], [4.062, 9.832, 20.107], [6.559, 9.653, 19.818], [2.481, 6.274, 23.764], [8.055, 1.025, 21.959], [6.581, 1.022, 23.347], [7.727, 9.776, 23.776], [0.29, 4.631, 19.59], [0.086, 1.026, 21.763], [9.347, 6.256, 20.177], [10.531, 2.787, 23.714], [2.805, 1.024, 21.955], [1.273, 9.582, 19.634], [5.336, 8.016, 21.762], [8.057, 8.029, 21.966], [2.779, 9.858, 18.367], [9.641, 4.959, 17.977], [4.494, 1.268, 13.499], [5.328, 4.521, 21.754], [2.475, 2.778, 23.765], [3.849, 8.145, 18.11], [5.41, 0.861, 19.614], [9.29, 9.839, 20.1], [3.101, 2.807, 17.655], [0.087, 8.04, 21.771], [9.692, 3.7, 15.105], [8.051, 4.53, 21.954], [3.919, 6.273, 22.237], [7.722, 2.776, 23.765], [9.169, 6.279, 22.25], [1.331, 4.528, 23.343], [5.898, 4.546, 16.4], [5.334, 1.018, 21.759], [1.846, 1.322, 18.513], [5.284, 6.267, 23.715], [5.29, 7.97, 19.577], [1.94, 3.977, 18.866], [10.543, 7.986, 19.665], [7.928, 6.21, 18.572], [5.28, 2.774, 23.712], [9.194, 7.962, 18.164], [0.897, 6.292, 15.581], [1.337, 8.029, 23.353], [1.332, 1.028, 23.348], [4.063, 6.285, 20.111], [3.92, 9.775, 22.242], [7.727, 6.272, 23.774], [9.165, 2.78, 22.24], [7.652, 5.817, 16.548], [10.537, 9.787, 23.734], [3.915, 2.775, 22.236], [4.513, 2.722, 19.957], [8.835, 6.565, 14.477], [6.661, 7.882, 17.971], [9.666, 5.418, 16.007], [6.807, 1.094, 18.184], [6.577, 4.523, 23.342], [0.109, 0.957, 19.501], [9.173, 9.779, 22.254], [2.806, 8.027, 21.958], [5.249, 4.685, 19.664], [2.194, 3.661, 16.197], [1.226, 6.57, 19.049], [2.71, 4.066, 13.413], [6.252, 10.32, 12.154], [10.43, 9.568, 14.831], [1.738, 9.458, 16.732], [1.99, 1.099, 12.603], [4.261, 4.57, 17.887], [2.709, 6.187, 17.178], [6.776, 4.403, 18.382], [8.323, 4.702, 13.05], [5.0, 2.664, 16.357], [4.828, 3.868, 12.873], [4.265, 0.693, 17.833], [6.55, 6.339, 20.005], [9.156, 1.046, 15.556], [7.596, 9.897, 16.361], [5.819, 0.849, 16.417], [1.325, 3.216, 14.364], [4.932, 6.217, 15.917], [6.677, 7.771, 15.538], [0.293, 7.536, 13.565]]}, "notes_on_the_results": {"known_limit": "Where our DFT code holds a lanthanide's 4f shell in the core, it uses pslibrary's PAW files with an added f projector. That projector was set by agreement with VASP, so a repeat in VASP isn't wholly independent. "}, "run_times": ["melt and quench of 2 cells with the learned potential PET-MAD, 64 runs (164 atoms): 2,229 to 6,141 s each on 4 vCPUs (AMD EPYC, Intel Xeon).", "r²SCAN relaxation in our DFT code, 128 runs (164 atoms): 141 to 1,591 s each on 16 vCPUs (AMD EPYC, Intel Xeon).", "HSE06 single point in our DFT code, 4 runs (164 atoms): 401 to 1,098 s each on 16 vCPUs (AMD EPYC, Intel Xeon)."]}